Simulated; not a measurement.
{"formula": "Nd2CuGe2O8", "space_group": "Cm", "property": "spontaneous polarisation and its reversal", "method": {"name": "r²SCAN, with a search for a non-polar structure from which the Berry phase could be followed, at 0 K", "program": "Our DFT code, with our own scripts for that search", "known_error": "The error of these figures isn't known, since our tests against measurement counted no such run."}, "notes": ["Of six far references that were found, DFT was given only the two that a learned potential, PET-OMat, chose after relaxing each itself. No value here is the potential's.", "References were sought only in the crystal's primitive cell. An antipolar order that needs a larger cell wasn't tried, and could lie far lower, even below the crystal.", "The remaining notes are on the crystal's structure and ground state.", "Nd is calculated as trivalent, with its 4f electrons held in the core, so their moment and levels are left out. Its PAW file is pslibrary's, regenerated with an added f projector that was set by agreement with VASP.", "r²SCAN can choose the wrong magnetic order, or give one to a crystal that really has none."], "caution": "Some of these results are doubtful; see the notes after them.", "values": {"spontaneous_polarisation_μC_per_cm2": null, "switching_barrier_upper_bound_meV_per_atom": null, "polar_well_depth_upper_bound_meV_per_atom": null, "ideal_switching_field_upper_bound_MV_per_cm": null}, "structure": {"cell": {"a": 9.815, "b": 15.352, "c": 5.165, "beta": 120.6}, "sites": [["Nd", "4b", 0, 0.1204, 0], ["Nd", "4b", 0.0012, 0.3789, 0.4814], ["Cu", "4b", 0.2084, 0.2932, 0.1807], ["Ge", "2a", 0.2444, 0, 0.7808], ["Ge", "2a", 0.7373, 0, 0.1812], ["Ge", "4b", 0.2586, 0.2106, 0.7304], ["O", "2a", 0.0764, 0, 0.818], ["O", "2a", 0.4082, 0, 0.1457], ["O", "2a", 0.5792, 0, 0.8047], ["O", "2a", 0.9089, 0, 0.1524], ["O", "4b", 0.0963, 0.241, 0.3703], ["O", "4b", 0.2301, 0.4064, 0.3763], ["O", "4b", 0.2431, 0.0924, 0.5689], ["O", "4b", 0.2471, 0.1731, 0.0477], ["O", "4b", 0.253, 0.3257, 0.8816], ["O", "4b", 0.4384, 0.2319, 0.7444]], "relaxed_in": "r²SCAN", "starting_structure": "a calculated one from the Materials Project"}, "ground_state": {"method": "r²SCAN", "program": "our DFT code", "energy_above_hull_meV_per_atom": 0, "magnetic_order_without_4f_moments": "antiferromagnetic"}, "notes_on_the_results": {"notes": ["Those differ slightly, which adds to the error of any difference between the runs, and can by itself fail a check.", "No polarisation or barrier is given. The reference is a non-polar structure halfway to the reversed crystal, but a point on the way to it came out with no gap, or one under 0.15 eV, which in a magnet may be a failing of the calculation. Each atom is taken straight to a nearby place of its kind in the reversed copy, so routes on which a group turns far, and most on which layers slide, aren't tried.", "Relaxed with its symmetry held, the reference has space group P-1, and came out 177 meV per atom above the crystal.", "With its own axes and origin, it has a = 5.206 Å, b = 7.532 Å, c = 8.971 Å, alpha = 109.9°, beta = 102.56° and gamma = 91.67°, with Nd at 2i (0.3371, 0.6358, 0.7251), Nd at 2i (0.4481, 0.1572, 0.8358), Cu at 2i (0.1919, 0.6138, 0.3502), Ge at 1a (0, 0, 0), Ge at 1c (0, 0.5, 0), Ge at 2i (0.149, 0.1315, 0.4078), O at 1b (0, 0, 0.5), O at 1h (0.5, 0.5, 0.5), O at 2i (0.0295, 0.3446, 0.5011), O at 2i (0.0726, 0.9331, 0.7871), O at 2i (0.1289, 0.7531, 0.9951), O at 2i (0.1319, 0.3887, 0.8182), O at 2i (0.3334, 0.5383, 0.1631), O at 2i (0.3416, 0.1175, 0.0776) and O at 2i (0.4667, 0.0983, 0.3899).", "This reference did relax, but we give no depth for the polar well where a calculation on its route failed or is in doubt.", "The search went on to far references, which take a large shear, or a shift of over 1.2 Å for some atom or 0.56 Å as a root mean square. Their paths' values are printed only for comparison, since a real crystal may well not switch by so long a route.", "A far one, in space group Imma, lies 241 meV per atom above the crystal. Its unrelaxed path's barrier is 448 meV per atom, and it carries 64.8 μC/cm².", "A far one, in space group P-1, lies 216 meV per atom above the crystal. It gives no polarisation, since a point on the way to it came out with no gap, or one under 0.15 eV, which in a magnet may be a failing of the calculation.", "The remaining notes are on the crystal's structure and ground state.", "Without a U, the gap in r²SCAN of a compound with moments on an open d shell can be several times too narrow."]}, "run_times": {"this_property": ["Our DFT code, r²SCAN relaxation, 6 runs (26 atoms, spin-polarised): from 17 s (24 k-points, 2 steps) to 3.1 min (45 k-points, 17 steps) on 16 vCPUs (Intel Xeon), summing to 7.4 min.", "Our DFT code, r²SCAN single point, 3 runs (26 atoms, spin-polarised): from 42 s (135 k-points) to 76 s (128 k-points) on 16 vCPUs (Intel Xeon), summing to 3.1 min.", "Our DFT code, r²SCAN single point with band energies, 7 runs (26 atoms, spin-polarised): from 56 s (135 k-points, bands at 73 k-points) to 2.5 min (128 k-points, bands at 149 k-points) on 16 vCPUs (Intel Xeon), summing to 10 min.", "Our DFT code, r²SCAN single point with Berry-phase polarisation, 28 runs (26 atoms, spin-polarised): from 50 s to 2.7 min (both of those: 108 k-points) on 16 vCPUs, summing to 45 min.", "Our DFT code, r²SCAN single point with Berry-phase polarisation (26 atoms, 5×5×5 k-mesh, spin-polarised): 10 min on 16 vCPUs (Intel Xeon).", "Our DFT code, r²SCAN single point with Berry-phase polarisation, stopped by an error, 4 runs (26 atoms, spin-polarised): from 4.0 min (108 k-points) to 8.4 min (5×5×5 k-mesh) on 16 vCPUs (Intel Xeon), summing to 23 min.", "The learned potential PET-OMat, screening of polarisation-switching paths (26 atoms, 6 paths): 47 s on 4 vCPUs (AMD EPYC).", "Together these used 26 vCPU-hours."]}}